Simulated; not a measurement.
{"formula": "Ca3SiO", "space_group": "Imma", "property": "core-level binding energy in X-ray photoemission", "of": {"line": "Si 2p3/2"}, "method": {"name": "HSE06 without the valence electrons' spin–orbit coupling, with a core electron taken out of one atom in a supercell of 40 atoms, and the valence electrons relaxed (ΔSCF)", "program": "dft", "known_error": "In our tests without moments, this calculation in HSE06 missed 25 measured lines of B to Ti by 0.45 eV on average, mostly on the low side."}, "notes": ["The hole leaves the supercell charged. The DFT code adds 0.15 eV for its periodic images, with the electrons' permittivity of 14.2 to 14.3 that it gives in r²SCAN.", "Counted from the valence band's top, an energy tells as much of that top as of the atom's charge, and a spectrum that is counted from the Fermi level would lie higher.", "The energies are the calculation's own, with no measured line to set their scale. In the supercell, the DFT code's search for a lower state of the electrons was off. Satellites, vibrations and surfaces are left out.", "The remaining notes are on the crystal's structure and ground state.", "A measured crystal that otherwise matches it is reported with a distortion to a lower symmetry, which the calculated one lacks."], "caution": "The crystal's structure or ground state is in some doubt; see the notes after the results.", "structure": {"cell": {"a": 6.636, "b": 9.387, "c": 6.659}, "sites": [["Ca", "4e", 0, 0.25, 0.0361], ["Ca", "8g", 0.25, 0.5184, 0.25], ["Si", "4e", 0, 0.25, 0.501], ["O", "4a", 0, 0, 0]], "relaxed_in": "r²SCAN", "starting_structure": "a calculated one from the Materials Project"}, "values": {"binding_energy_from_the_valence_band_top_eV": 98.08, "counted_from": "the valence band's top"}, "ground_state": {"method": "r²SCAN", "program": "dft", "energy_above_hull_meV_per_atom": 0, "magnetic_order": "none"}, "notes_on_the_results": {"notes": ["The same calculation in plain r²SCAN gives 99.82 eV. Part of that difference is the core's own, and alike in all of the element's crystals.", "The remaining notes are on the crystal's structure and ground state.", "In r²SCAN, a gap as narrow as this crystal's is often half the real one, or less."]}, "run_times": {"this_property": ["HSE06 single point (10 atoms, 4×4×4 k-mesh): 22 s on 16 vCPUs (AMD EPYC).", "r²SCAN DFPT permittivity and Born charges with their ground state (10 atoms, 180 k-points, 1,215-point k-mesh for the density and further k-points of its own for the field's response): 2.0 min on 16 vCPUs (AMD EPYC).", "pydefect, image-charge correction: 1 s on 4 vCPUs (AMD EPYC).", "HSE06 ΔSCF core-level binding energy from a ground state and a spin-polarised core-hole run (40 atoms, 16 k-points): 10 min on 32 vCPUs (AMD EPYC).", "r²SCAN single point (10 atoms, 4×4×4 k-mesh): 4 s on 4 vCPUs (AMD EPYC).", "r²SCAN ΔSCF core-level binding energy from a ground state and a spin-polarised core-hole run (40 atoms, 16 k-points): 52 s on 16 vCPUs (AMD EPYC).", "Together these used 6.2 vCPU-hours."]}}